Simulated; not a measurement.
{"formula": "SnI2", "space_group": "C2/m", "property": "refractive index and optical absorption", "method": {"name": "r²SCAN+rVV10 by independent particles, moved to HSE06's gap, without excitons, local fields, phonons or spin–orbit coupling", "program": "dft", "known_error": "In our tests on 54 crystals with direct gaps over 1.2 eV, it missed the refractive index measured below the gap by 3% on average, while Abbe numbers were about a quarter too high, and absorption near the edge was often only half the measured."}, "notes": ["Local fields would lower the index and the absorption most for light polarised perpendicular to its layers. In our tests on four layered semiconductors, that index less the one within the layers was 0.2 to 0.6 too high, so a large birefringence may be half the real one, and a small one many times too small or of the wrong sign. If p, d or f levels of I form a band edge, spin–orbit coupling mixes them, which can shrink the spread between polarisations.", "The onsets share the error of HSE06's gap. In our tests on 31 oxides and halides of Zn, Cd, Ga, In, Ge, Sn or Sb, HSE06's gap was nearly always narrower than the measured one, by 0.55 eV on average.", "Coordinates of k are in the reciprocal axes of the conventional cell.", "The remaining notes are on the crystal's structure and ground state.", "The gap of a halide in r²SCAN+rVV10 is typically 25 to 35% too narrow, by our tests.", "With spin–orbit coupling a gap in r²SCAN+rVV10 is usually too narrow, so it needn't be nearer the real one than the gap without."], "caution": "Some of these results are doubtful; see the notes after them.", "structure": {"cell": {"a": 14.224, "b": 4.447, "c": 10.924, "beta": 92.15}, "sites": [["Sn", "2a", 0, 0, 0], ["Sn", "4i", 0.267, 0, 0.308], ["I", "4i", 0.0787, 0, 0.7308], ["I", "4i", 0.3528, 0, 0.9224], ["I", "4i", 0.3604, 0, 0.5609]], "relaxed_in": "r²SCAN+rVV10", "starting_structure": "a calculated one from the Materials Project"}, "values": {"refractive_index_at_long_wavelengths": 2.74, "electronic_permittivity": 7.52, "refractive_index_at_589_nm": 3.12, "refractive_index_at_589_nm_by_polarisation": {"at 38° from c": 3.03, "at 40° from a": 3.09, "along b": 3.23}, "birefringence_at_long_wavelengths": 0.113, "birefringence_at_589_nm": 0.199, "abbe_number": null, "onset_of_direct_absorption_at_1_per_μm_eV": 2.41, "onset_above_band_gap_eV": 0.24, "onset_of_direct_absorption_at_10_per_μm_eV": 2.73, "direct_absorption_at_589_nm_per_μm": 0, "efficiency_of_an_ideal_solar_cell_0.5_μm_thick_by_direct_absorption_percent": 12.4}, "ground_state": {"method": "r²SCAN+rVV10", "program": "dft", "energy_above_hull_meV_per_atom": 0, "magnetic_order": "none"}, "notes_on_the_results": {"notes": ["Every transition is moved up by 0.37 eV, which makes the least direct gap 2.39 eV, as in HSE06. The band gap in HSE06 is 2.17 eV, and without phonons nothing is absorbed between the two.", "The transition across r²SCAN+rVV10's least direct gap, at a point near k = (0.08, 0.24, 0.43), is allowed: its Kane energy 2|p|²/m is 1.18 eV, as a mean over polarisations.", "Some polarisation reaches 1 per μm at 2.39 eV, and at 2.57 eV all of them do, a spread of 0.18 eV. The first polarisation lies along b and the last at 43° from a, 90° apart.", "Up to 9 eV, the mean ε₂, smoothed, has peaks of 15 at 4.3 eV and 4.8 at 8.2 eV.", "The mean index rises by 0.4878 from 656 to 486 nm, for an Abbe number of 4.3, which doesn't count, since the crystal absorbs at or near those wavelengths.", "Sunlight (AM1.5G) offers 11.1 mA/cm² above the band gap of 2.17 eV, of which a film 500 nm thick on a mirror, with no reflection at its front, absorbs 7.3 by direct transitions. With only the radiative loss of a perfect absorber with that gap, a film's efficiency would be 12.4%.", "Spin–orbit coupling, which is left out, narrows the least direct gap by 0.13 eV, and may move the onsets by as much."]}, "run_times": {"this_property": ["HSE06 single point with band energies (9 atoms, 30 k-points, bands at 9 k-points): 34 s on 16 vCPUs (AMD EPYC).", "r²SCAN+rVV10 single point with independent-particle optics, 2 runs (9 atoms, 60 k-points): 34 s (1 k-point for the optics, 20 empty bands) and 8.3 min (59 empty bands) on 4 vCPUs (AMD EPYC).", "Together these used 44 vCPU-minutes."]}}